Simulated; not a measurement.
{"formula": "WSe2", "space_group": "P6_3/mmc", "property": "phonon spectrum", "method": {"name": "harmonic phonons by finite displacements in r²SCAN+rVV10", "program": "The DFT code for the forces and phonopy 4.13 for the interpolation, with our own scripts for the force constants and sums", "known_error": "In our tests of r²SCAN on insulators without moments, the highest optical frequency at Γ, without any longitudinal shift, was typically 1.3% from the measured one (91 crystals) and the entropy at 298 K 1.2% (62), with nine in ten within about 6 and 4%, but one soft polar mode was 30% too low."}, "notes": ["The force constants are from frozen waves at 4 distinct wavevectors, on a superlattice that is at least 6 Å across.", "The LO–TO splitting is from Born charges and ε∞ found by perturbation theory with r²SCAN.", "The sums over the modes are given whether or not the crystal survives to each temperature, and leave out anharmonicity and thermal expansion.", "An instability between the calculated wavevectors could be missed, as could a weak one to a uniform strain.", "The Debye temperature is that of a Debye spectrum with the same mean frequency, and can lie far from the usual one, which rests on the sound waves.", "The dispersion's lines are in the reciprocal axes of the conventional cell, and run from Γ up to the wave that doubles the primitive cell. A point with * is interpolated, which is least sure for the lowest branches, and can make a real mode imaginary. At ζ = 0 the longitudinal modes have their shift for that direction. On a superlattice under 10 Å across, a low mode with * can be off by half or more, as one was in our test of HfVGe.", "The values leave out spin–orbit coupling.", "The remaining notes are on the crystal's structure and ground state.", "The gap in r²SCAN+rVV10 is typically 20 to 30% too narrow, by our tests."], "caution": "Some of these results are doubtful; see the notes after them.", "structure": {"cell": {"a": 3.3, "c": 13.15}, "sites": [["W", "2c", "1/3", "2/3", 0.25], ["Se", "4f", "1/3", "2/3", 0.6233]], "relaxed_in": "r²SCAN+rVV10", "starting_structure": "a measured one from the Crystallography Open Database"}, "values": {"has_imaginary_modes": false, "highest_frequency_cm-1": 310, "optical_frequencies_at_gamma_cm-1": [22, 22, 37, 174, 174, 176, 176, 248, 248, 248, 248, 251, 255, 308, 310], "frequencies_at_zone_boundary_cm-1": {"A": [15, 15, 15, 15, 26, 26, 175, 175, 175, 175, 248, 248, 248, 248, 253, 253, 309, 309], "M": [99, 101, 122, 128, 129, 132, 193, 195, 211, 217, 232, 232, 241, 242, 259, 260, 266, 266], "L": [100, 100, 125, 125, 130, 130, 194, 194, 214, 214, 232, 232, 242, 242, 259, 259, 266, 266]}, "dispersion_cm-1": {"(ζ, 0, 0)": {"ζ = 0": [0, 0, 0, 22, 22, 37, 174, 174, 176, 176, 248, 248, 248, 249, 251, 255, 308, 310], "ζ = 1/8*": [36, 39, 42, 49, 56, 59, 177, 179, 184, 185, 237, 238, 247, 247, 260, 264, 301, 303], "ζ = 1/4*": [68, 72, 77, 78, 100, 101, 184, 186, 202, 204, 227, 229, 245, 245, 266, 269, 283, 285], "ζ = 3/8*": [90, 93, 107, 112, 123, 126, 190, 192, 212, 217, 227, 229, 242, 243, 265, 266, 267, 269], "ζ = 1/2": [99, 101, 122, 128, 129, 132, 193, 195, 211, 217, 232, 232, 241, 242, 259, 260, 266, 266]}, "(ζ, ζ, 0)": {"ζ = 0": [0, 0, 0, 22, 22, 37, 174, 174, 176, 176, 248, 248, 248, 249, 251, 255, 308, 310], "ζ = 1/6*": [84, 86, 86, 88, 106, 108, 189, 191, 204, 208, 224, 226, 244, 245, 267, 270, 277, 278], "ζ = 1/4*": [116, 119, 121, 121, 123, 125, 202, 204, 208, 213, 219, 221, 243, 244, 258, 259, 267, 269], "ζ = 1/3*": [126, 126, 129, 129, 138, 139, 206, 206, 210, 212, 214, 214, 245, 246, 253, 253, 267, 267], "ζ = 1/2": [99, 101, 122, 128, 129, 132, 193, 195, 211, 217, 232, 232, 241, 242, 259, 260, 266, 266]}, "(0, 0, ζ)": {"ζ = 0": [0, 0, 0, 22, 22, 37, 174, 174, 176, 176, 248, 248, 248, 248, 251, 255, 309, 310], "ζ = 1/8*": [4, 4, 7, 21, 21, 37, 175, 175, 176, 176, 248, 248, 248, 248, 251, 255, 309, 310], "ζ = 1/4*": [8, 8, 14, 20, 20, 35, 175, 175, 176, 176, 248, 248, 248, 248, 251, 254, 309, 310], "ζ = 3/8*": [12, 12, 18, 18, 21, 31, 175, 175, 176, 176, 248, 248, 248, 248, 252, 253, 309, 310], "ζ = 1/2": [15, 15, 15, 15, 26, 26, 175, 175, 175, 175, 248, 248, 248, 248, 253, 253, 309, 309]}}, "density_of_states": {"bin_width_cm-1": 20, "percent_of_modes": [0, 1, 2, 4, 6, 9, 11, 0, 1, 10, 13, 9, 16, 15, 2, 1]}, "mean_frequency_cm-1": 190, "mean_frequency_by_element_cm-1": {"W": 166, "Se": 202}, "debye_temperature_of_the_mean_frequency_K": 364, "widest_gap_cm-1": 35, "branch_groups": [{"branches": 6, "range_cm-1": [0, 139], "kinetic_energy_percent": {"W": 59, "Se": 41}}, {"branches": 12, "range_cm-1": [174, 310], "kinetic_energy_percent": {"Se": 79, "W": 21}}], "zero_point_energy_meV_per_atom": 35.3, "vibrational_free_energy_meV_per_atom": {"50 K": 35, "100 K": 32, "200 K": 16, "298 K": -11, "600 K": -135, "1000 K": -359}, "vibrational_entropy_J_per_K_mol_atoms": {"50 K": 2.6, "100 K": 9.2, "200 K": 21.6, "298 K": 30.5, "600 K": 47.2, "1000 K": 59.8}, "isochoric_heat_capacity_J_per_K_mol_atoms": {"50 K": 5.4, "100 K": 14.0, "200 K": 21.1, "298 K": 23.1, "600 K": 24.5, "1000 K": 24.8}, "isochoric_specific_heat_at_298_K_J_per_g_K": 0.203, "mean_on_site_force_constant_N_per_m": {"W": 370, "Se": 206}, "rms_displacement_along_one_axis_at_298_K_Å": {"W": 0.065, "Se": 0.072}, "rms_displacement_along_one_axis_at_0_K_Å": {"W": 0.027, "Se": 0.036}, "rms_displacement_by_axis_at_298_K_Å": {"W": {"c": 0.064, "perpendicular to c": 0.066}, "Se": {"c": 0.069, "perpendicular to c": 0.074}}}, "measured": ["The measured highest Raman-active phonon that isn't an LO mode is about 310 cm⁻¹, by Raman scattering, on a bulk crystal (Luo et al., Physical Review B, 2013).", "A measured frequency includes anharmonicity, which a harmonic one leaves out, and a mode that the measurement doesn't see can lie higher.", "Measured: Debye temperature 235 K (polycrystal, calorimetric, relaxation calorimetry).", "Measured: heat capacity 72.6 J/(mol K) (298.15 K).", "Measured: standard entropy 103.2 J/(mol K) (298 K, from 1460-1600 K data, uncertainty 33, vapour pressure)."], "ground_state": {"method": "r²SCAN+rVV10", "program": "dft", "energy_above_hull_meV_per_atom": 0, "magnetic_order": "none"}, "notes_on_the_results": {"notes": ["The optical frequencies at Γ are without the shift of the longitudinal modes, which takes none above the highest.", "The zone's boundary is listed only where a wave doubles the cell. The softest mode there has 54% of its kinetic energy on W and 46% on Se, and moves the atoms mostly perpendicular to c.", "The displacements are rough, since they rest on long waves that slide layers, chains or molecules past one another."]}, "run_times": {"this_property": ["r²SCAN+rVV10 single point (6 atoms, 400 k-points): 13 s on 4 vCPUs (Intel Xeon).", "r²SCAN+rVV10 single point, 12 runs: from 33 s (6 atoms, 400 k-points) to 82 s (12 atoms, 200 k-points) on 16 vCPUs, summing to 13 min.", "r²SCAN DFPT permittivity and Born charges with their ground state (6 atoms, 128 k-points, 128-point k-mesh for the field's response in a reduced basis): 79 s on 4 vCPUs (AMD EPYC).", "phonopy, phonon spectrum and thermal properties from given force constants (6 atoms): 1 s on 4 vCPUs (AMD EPYC).", "phonopy, phonon density of states from given force constants (6 atoms): 1 s on 4 vCPUs (AMD EPYC).", "phonopy, phonon dispersion from given force constants (6 atoms): 1 s on 4 vCPUs (AMD EPYC).", "Together these used 3.4 vCPU-hours."]}}